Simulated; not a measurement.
{"step": "H2* → 2 H*", "covered_by": "H*, 14 in the cell, or 13.9 a nm²", "face": "Rh(111)", "about": "Part of a network of reactions for the thermal atomic layer deposition of Rh on itself. The slab was cut from the crystal at rev-vdW-DF2's lattice (a = 3.811 Å), and is 6.6 Å thick, with its lowest 50% of atoms held. In rev-vdW-DF2's tests of this slab with Cl, CO and an adatom, a finer k-mesh than the energies' moved an energy of adsorption by up to 0.01 eV (0.6%), a wider cell (where the site was the same) by 0.04 eV (2.1%), and more held layers by 0.06 eV (3.0%), where the percentages are of those energies' mean size. The clean slab has no moment in rev-vdW-DF2, but r²SCAN+rVV10 has a magnetic state that is 3 meV an atom lower, which isn't used.", "method": "Plane-wave PAW DFT in our DFT code. rev-vdW-DF2 made the structures and vibrations, from starts that learned potentials proposed, and r²SCAN+rVV10, optB88-vdW and RPBE are single points on those structures. optB88-vdW is close kin to rev-vdW-DF2, so their agreement shows little. RPBE has no dispersion, so it binds large fragments too weakly, to the slab and to each other. A star marks what is adsorbed. Energies are electronic, with no zero-point energy unless they say so. PET-MAD ran with D3 dispersion. The slab is Rh64, with its lowest 32 atoms held, in a cell of 1.01 nm² by 22.5 Å, with a dipole correction. Its k-mesh is 2×2 shifted for structures and 3×3 shifted for energies, which are extrapolated from a Gaussian smearing of 0.2 eV. Each energy had a search for lower electronic states. rev-vdW-DF2's also tested for a magnet, and the other methods have spin only where it found one. In a bond or a structure the slab's atoms are marked (s) and the layer's (l), and z is from the slab's highest atom under the layer alone. Atoms count as bonded within 1.22 times the sum of their covalent radii plus 0.1 Å, and hollows of different stacking aren't told apart. Wavenumbers are with the slab held still, so by the reduced mass the stretch of a bond to one of its atoms is too low, by up to about half where that atom is much the lighter. The layer is held still too, so the stretch of a heavy atom's bond to one of its light atoms can be several times too low. The layer's copies are spectators, and whatever the equation names is added to them. Every structure has that same count, which stay whole on the slab but are arranged anew, and its energy is taken against the layer alone, as its own search arranged it, which needn't be the lowest way. What is added can squeeze the spectators into the rest of a small cell, which can cost more than on a wide face at this coverage. Only a metal atom that is added, bare or in a complex, may bond to spectators, and not if one of its ligands is their like. Any other bond to one counts as another species, and so as another step. Whether such a layer would form, or last at a process's temperature, isn't tested here. Each reactant and product is at its lowest found, in a cell of its own with the whole layer. But H2* was sought by landing the free molecule, so a lower form may lie behind a barrier. A path may pass through such a form, and the values still count from the given one.", "the_layer_alone_in_rev-vdW-DF2": {"copies_by_their_bonds": {"H to 3 Rh": 14}}, "search": "The learned potential PET-MAD began 18 scans and 40 guesses with the bonds half made, tried tops in 64 further arrangements of the spectators, and refined the lowest. DFT tried 1 of its lowest paths, and a lower one may exist. Moves between sites, of the spectators too, are taken to be faster than the step.", "known_errors": ["Against 15 barriers of small molecules on Ru, Rh, Ir and NiAl, derived from measurements (three are those of functionals that match molecular beams, one of them RPBE), the mean absolute error was 0.41 eV (46% of the mean size) in rev-vdW-DF2, 0.50 (55%) in r²SCAN+rVV10, 0.35 (39%) in optB88-vdW and 0.16 (18%) in RPBE. On average rev-vdW-DF2 put the 7 from the gas 0.56 eV (77%) too low, the 5 splittings on the surface 0.29 eV (31%) too low and the 3 recombinations 0.28 eV (22%) too high. In rev-vdW-DF2, 29 differences between them of over 0.2 eV (0.87 on average) were 58% off, and 86% had the right sign. So rev-vdW-DF2 missed our pass mark (0.2 eV and 25%, with differences under 50% off and 85% right in sign). RPBE met it. Trends between faces are barely tested. No measured case had a halogen, a precursor or a large ligand, or was on Mo or a silicide.", "That check is of clean faces. Among spectators only two values were checked, water's binding among O on Ru and CO's barrier to burning among O on Rh (with 0.44 of a layer, against the measured 0.5), and the mean absolute error was 0.18 eV (20% of the mean size) in rev-vdW-DF2, 0.33 (37%) in r²SCAN+rVV10, 0.18 (21%) in optB88-vdW and 0.27 (30%) in RPBE. These are too few for a pass.", "A lower arrangement may exist. A fragment that is no step's reactant has seldom had such a start.", "Of 161 random states and tops on covered faces, a search twice as long from another seed found one lower by over 0.1 eV for 29 (18%), by 1.12 eV at most, and only a higher one for 25. It found one for 1 of the 2 that had none.", "In 14 random cases with no spin in the narrower cells, VASP's r²SCAN+rVV10 gave the saddles' heights over their two ends within 0.008 eV of this program's on average (1.0% of their mean size), and 0.04 eV at worst."], "outcome": "The top is a saddle that was converged on DFT's forces, with a negative curvature along its mode. DFT relaxations from its two sides gave the structures before and after it. Those could stop at 0.05 eV/Å, so either may be a shelf and no true minimum. The saddle's mode hardly changes the reacting H–H distance, so it's mainly another motion, such as a turn, a slide or an approach to the slab.", "top_above_the_reactants_eV": {"covered": {"rev-vdW-DF2": 0.0, "r²SCAN+rVV10": 0.0, "optB88-vdW": 0.0, "RPBE": 0.0, "range": "0.00 eV, of values near zero (0.00 eV without RPBE)"}, "clean": {"rev-vdW-DF2": 0.02, "r²SCAN+rVV10": 0.01, "optB88-vdW": 0.04, "RPBE": 0.03}}, "top_above_the_free_molecule_eV": {"covered": {"rev-vdW-DF2": -0.19, "r²SCAN+rVV10": -0.38, "optB88-vdW": -0.1, "RPBE": 0.08, "range": "0.46 eV, 245% of their mean size (0.28 eV without RPBE)", "signs": "differ, but only by RPBE's"}, "clean": {"rev-vdW-DF2": -0.45, "r²SCAN+rVV10": -0.64, "optB88-vdW": -0.35, "RPBE": -0.19}}, "top_above_the_products_eV": {"covered": {"rev-vdW-DF2": 0.75, "r²SCAN+rVV10": 0.81, "optB88-vdW": 0.71, "RPBE": 0.71, "range": "0.10 eV, 13% of their mean size (0.10 eV without RPBE)"}, "clean": {"rev-vdW-DF2": 0.59, "r²SCAN+rVV10": 0.63, "optB88-vdW": 0.57, "RPBE": 0.55}}, "reaction_energy_eV": {"covered": {"rev-vdW-DF2": -0.75, "r²SCAN+rVV10": -0.81, "optB88-vdW": -0.7, "RPBE": -0.71, "range": "0.11 eV, 15% of their mean size (0.11 eV without RPBE)", "signs": "agree"}, "clean": {"rev-vdW-DF2": -0.57, "r²SCAN+rVV10": -0.62, "optB88-vdW": -0.53, "RPBE": -0.53}}, "rise_of_the_top_from_the_clean_face_eV": {"rev-vdW-DF2": 0.25, "r²SCAN+rVV10": 0.26, "optB88-vdW": 0.25, "RPBE": 0.27, "range": "0.02 eV, 8% of their mean size (0.01 eV without RPBE)", "signs": "agree"}, "entrance": "PET-MAD pressed the molecule through the layer onto the slab and lifted it off in several ways, and DFT relaxed only the highest point of the lowest one or two, with the height of its centre held and springs that keep its bonds from stretching far, which can raise it. A point whose layer then moved by over 0.8 Å is passed over, so the easiest way in may be lower. It lay 1.9 Å from the slab, and at -0.04 eV against the free molecule in rev-vdW-DF2. So no clear barrier over the gas was seen, but the potential may hide one further in.", "rates": {"about": "By transition-state theory, at kT/h over the highest in free energy of the top and the two sides, with no tunnelling, diffusion or count of equivalent paths. Where two fragments meet, a constant is per site, and is to be multiplied by both coverages. The adsorbate's atoms vibrate harmonically on a rigid slab, with imaginary modes and those under 50 cm⁻¹ raised to that, which understates the entropy of what is loosely bound. They leave out the layer's own vibrations and the entropy of its arrangements.", "°C": [200, 300, 400], "forward": {"rev-vdW-DF2_zero_point_change_to_the_top_eV": -0.02, "rev-vdW-DF2_prefactor_over_the_top_at_300_°C_per_s": "3.5e+12", "log10_rate_constant_per_s": {"rev-vdW-DF2": [12.7, 12.7, 12.7], "r²SCAN+rVV10": [12.7, 12.7, 12.7], "optB88-vdW": [12.7, 12.7, 12.7], "RPBE": [12.8, 12.7, 12.7], "range": [0.1, 0.0, 0.0], "range_without_RPBE": [0.0, 0.0, 0.0]}}, "backward": {"rev-vdW-DF2_zero_point_change_to_the_top_eV": -0.02, "rev-vdW-DF2_prefactor_over_the_top_at_300_°C_per_s": "2.5e+13", "log10_rate_constant_per_s": {"rev-vdW-DF2": [5.6, 7.0, 8.1], "r²SCAN+rVV10": [4.9, 6.5, 7.6], "optB88-vdW": [6.0, 7.4, 8.4], "RPBE": [6.0, 7.4, 8.4], "range": [1.1, 0.9, 0.8], "range_without_RPBE": [1.1, 0.9, 0.8]}}, "from_the_gas": {"about": "Of an ideal gas that is trapped at every collision, and then either leaves or takes this step, on 15 sites a nm². It assumes a free way to where the path begins, which may be a ready hole in the layer, so the real chance may be orders of magnitude lower.", "collisions_per_site_and_s_at_10_Pa": [57000.0, 52000.0, 48000.0], "log10_chance_per_collision_if_the_way_in_is_free": {"rev-vdW-DF2": [-0.2, -0.3, -0.4], "r²SCAN+rVV10": [0.0, 0.0, 0.0], "optB88-vdW": [-0.8, -0.9, -1.0], "RPBE": [-2.6, -2.4, -2.2], "range": [2.6, 2.4, 2.2], "range_without_RPBE": [0.8, 0.9, 1.0]}}}, "in_rev-vdW-DF2": {"apart": {"H2*": "H to 1 Rh (×2)", "H*": "H to 3 Rh"}, "along_the_path": {"before": {"eV_against_the_top_on_the_structures_mesh": 0.0, "parting_H1–H2_Å": 0.95, "bonded": "H to 1 Rh (×2)"}, "top": {"eV_against_the_top_on_the_structures_mesh": 0.0, "parting_H1–H2_Å": 0.99, "bonded": "H to 1 Rh (×2)"}, "after": {"eV_against_the_top_on_the_structures_mesh": -0.74, "parting_H1–H2_Å": 2.7, "bonded": "H to 3 Rh (×2)"}}, "at_the_top": {"bonds_to_the_slab_Å": {"H1–Rh(s)": [1.67], "H2–Rh(s)": [1.65]}, "own_bonds_Å": {"H1–H2": 0.99}, "bader_charge_e": 0.03, "bader_charges_e": {"H1": 0.02, "H2": 0.01}, "work_function_eV": {"the_layer_alone": 5.43, "with_it": 5.23}, "wavenumbers_cm-1": "110i 320 345 575 1792 2052", "to_the_nearest_spectators_Å": ["H2–H(l) 2.18", "H1–H(l) 2.69", "H1–H(l) 3.02"], "structure_Å": "H1 0.00 0.00 1.55; H2 0.62 0.76 1.66; Rh(s) 0.76 0.27 0.09; H(l) 2.20 -0.56 0.95; H(l) -1.90 1.80 0.94; H(l) 0.79 -2.85 0.96"}}, "doubts": ["Some of these results are doubtful; see the notes after them."], "notes_on_the_results": {"doubts": ["On PET-MAD 30 of 40 starts of H2* on the clean face broke up, so it may split as it lands. Its state is only the lowest that stayed whole."]}, "run_times": ["a search for a fragment's layers with the learned potential PET-MAD (88 atoms): 686 s on 16 vCPUs (AMD EPYC).", "anneals by molecular dynamics, and relaxations with a learned potential, and not DFT (78 atoms): 81 s on one shared H100.", "relaxations with a learned potential, and not DFT (78 atoms): 1 s on one shared H100.", "rev-vdW-DF2 relaxation of a slab in our DFT code, 4 runs (78 atoms): 23 to 67 s each on 16 vCPUs (AMD EPYC).", "rev-vdW-DF2 single point on a slab in our DFT code, with a search for lower electronic states, 3 runs (78 to 80 atoms): 16 to 219 s each on 16 vCPUs (AMD EPYC).", "a search for a fragment's poses with the learned potential PET-MAD (66 atoms): 152 s on 16 vCPUs (AMD EPYC).", "a search for a step's saddles with the learned potential PET-MAD, 2 runs (66 to 80 atoms): 531 to 842 s each on 16 vCPUs (AMD EPYC).", "a search for a fragment's poses among spectators with the learned potential PET-MAD (80 atoms): 217 s on 16 vCPUs (AMD EPYC).", "rev-vdW-DF2 search for a saddle and its ends in our DFT code, with the learned potential PET-MAD choosing the steps (80 atoms): 267 s on 16 vCPUs (AMD EPYC).", "r²SCAN+rVV10 single point on a slab in our DFT code, with a search for lower electronic states, 2 runs (78 to 80 atoms): 86 to 100 s each on 16 vCPUs (AMD EPYC).", "optB88-vdW single point on a slab in our DFT code, with a search for lower electronic states, 2 runs (78 to 80 atoms): 34 to 39 s each on 16 vCPUs (AMD EPYC).", "RPBE single point on a slab in our DFT code, with a search for lower electronic states, 2 runs (78 to 80 atoms): 27 to 34 s each on 16 vCPUs (AMD EPYC).", "rev-vdW-DF2 force constants of an adsorbate by finite differences in our DFT code (80 atoms): 128 s on 16 vCPUs (AMD EPYC)."]}